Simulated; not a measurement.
{"formula": "Rb3K4LiI8", "space_group": "R-3m", "property": "relaxed structure and formation energy", "method": {"name": "r²SCAN+rVV10", "program": "our DFT code"}, "notes": ["A learned potential took the relaxation's first steps, and DFT finished it. No distortion of lower symmetry was looked for, except any that an order of spins or orbitals brings, so the crystal may be unstable against one.", "The values with spin–orbit coupling rest on a further run, with no atom moved. All the others leave it out. In our tests on six compounds, our DFT code and VASP differed by 0.01 eV per atom on average in the coupling's effect on the formation energy.", "The hull is built from a list of measured and predicted phases of these elements, in the same method. Most of those were relaxed by a learned potential and then loosely by DFT, which in a few left the potential's cell as it was.", "A label such as K1 counts that element's sites, in the structure's order.", "The formation energy is relative to bcc Rb, bcc K, bcc Li and solid I₂.", "Our list of phases has no other structure of this formula, so none was compared.", "The gap of a halide in r²SCAN+rVV10 is typically 25 to 35% too narrow, by our tests.", "With spin–orbit coupling a gap in r²SCAN+rVV10 is usually too narrow, so it needn't be nearer the real one than the gap without."], "caution": "Some of these results are doubtful; see the notes after them.", "values": {"formation_energy_eV_per_atom": -1.626, "energy_above_hull_meV_per_atom": 38, "cohesive_energy_eV_per_atom": 2.84, "band_gap_eV": 4.32, "density_g_per_cm3": 3.44, "volume_Å3_per_atom": 43.34, "magnetic_order": "none", "formation_energy_with_spin_orbit_eV_per_atom": -1.611, "band_gap_with_spin_orbit_eV": 4.01, "dimensions_of_bonding": 3, "is_polar": false, "nearest_neighbours_Å": {"Li–I": 3.32, "K–I": 3.45, "Rb–I": 3.57}, "neighbours": {"Rb": "6 I at 3.57 Å [RbI₆ octahedron, angles 84 to 96°]", "K1": "6 I at 3.71 Å [KI₆ octahedron]", "K2": "6 I (2 at 3.45 and 4 at 3.46 Å) [KI₆ octahedron, angles 84 to 96°]", "Li": "6 I at 3.32 Å [LiI₆ octahedron]", "I1": "3 K at 3.45 Å and 3 Rb at 3.57 Å", "I2": "1 Li at 3.32 Å, 3 K (2 at 3.46 and 1 at 3.71 Å) and 2 Rb at 3.57 Å"}, "lowest_mixture_of_other_formulas": [{"formula": "KI", "space_group": "Fm-3m", "share_of_atoms": 0.5, "formation_energy_eV_per_atom": -1.693, "structure_is_from": "the Materials Project"}, {"formula": "Rb2LiI3", "space_group": "Pnma", "share_of_atoms": 0.375, "formation_energy_eV_per_atom": -1.609, "structure_is_from": "Alexandria"}, {"formula": "RbI", "space_group": "Fm-3m", "share_of_atoms": 0.125, "formation_energy_eV_per_atom": -1.71, "structure_is_from": "the Materials Project"}], "energy_above_that_mixture_meV_per_atom": 38}, "structure": {"cell": {"a": 9.948, "c": 24.275}, "sites": [["Rb", "9d", 0.5, 0, 0.5], ["K", "3a", 0, 0, 0], ["K", "9e", 0.5, 0, 0], ["Li", "3b", 0, 0, 0.5], ["I", "6c", 0, 0, 0.2542], ["I", "18h", 0.1547, 0.8453, 0.5812]], "relaxed_in": "r²SCAN+rVV10", "before_relaxation": {"source": "a calculated one from the Alexandria database", "space_group": "C2/m", "cell": {"a": 17.68, "b": 10.134, "c": 10.108, "beta": 124.84}, "sites": [["Rb", "2a", 0, 0, 0], ["Rb", "4e", 0.25, 0.25, 0], ["K", "2c", 0, 0, 0.5], ["K", "2d", 0, 0.5, 0.5], ["K", "4f", 0.25, 0.25, 0.5], ["Li", "2b", 0, 0.5, 0], ["I", "4i", 0.2412, 0, 0.7335], ["I", "4i", 0.2539, 0, 0.2618], ["I", "8j", 0.0035, 0.2805, 0.2301]]}}, "notes_on_the_results": {"notes": ["The crystal's relaxation began in space group C2/m with 16 atoms in the primitive cell, and ended within 0.03 Å of the higher symmetry of space group R-3m.", "No moments survive from a start with parallel spins.", "Whether the band gap is direct is left open, since the calculated cell is nearly 4 copies of a smaller one, whose bands it folds together."], "on_the_method": {"known_error": "On compounds with a large volume per atom in our tests, it missed measured formation enthalpies by 0.06 eV per atom and volumes by 1.7% on average. Its competing phases and elements may have used any of our builds. Put on one zero, their energies agreed within 0.13 meV per atom in nine of ten, but about one magnetic run in fifty ended in another state."}}, "run_times": {"relaxation_and_ground_state": ["The learned potential PET-MAD, first guess at the structure, which DFT may not use (16 atoms): 12 s on 4 vCPUs (Intel Xeon).", "Our DFT code, r²SCAN+rVV10 single point (16 atoms, 16 k-points, spin-polarised): 11 s on 16 vCPUs (Intel Xeon).", "Our DFT code, r²SCAN+rVV10 single point (16 atoms, 2×2×2 k-mesh): 31 s on 4 vCPUs (Intel Xeon).", "Our DFT code, r²SCAN+rVV10 relaxation, 3 runs (16 atoms): from 8 s (16 k-points, 2 steps) to 23 s (16 k-points, 6 steps) on 16 vCPUs (Intel Xeon), summing to 48 s.", "Our DFT code, r²SCAN+rVV10 single point with band energies (16 atoms, 16 k-points, bands at 50 k-points): 26 s on 16 vCPUs (Intel Xeon).", "Our DFT code, r²SCAN+rVV10 single point with band energies (16 atoms, 16 k-points, bands at 5 k-points): 42 s on 4 vCPUs (Intel Xeon).", "Our DFT code, r²SCAN+rVV10+SOC single point with band energies, 2 runs (16 atoms, 2×2×2 k-mesh): 16 s (with a search for the band edges over many further k-points) and 18 s (bands at 9 k-points) on 16 vCPUs (Intel Xeon).", "Together these used 37 vCPU-minutes."]}}